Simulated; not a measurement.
{"formula": "La2PdZn3Al4", "space_group": "P-4m2", "property": "Bader charges", "method": {"name": "r²SCAN, with Bader's analysis of the density", "program": "our DFT code", "known_error": "In our tests on over 100 crystals, our DFT code's and VASP's mean charges of an element differed by 0.01 e in the median, and by about 0.3 e at most, in perchlorates, where our DFT code's match a calculation with all the electrons."}, "notes": ["Sites are numbered by element in the order of the structure's list, and are given only where an element's atoms differ by 0.05 e or more.", "A Bader charge is not an oxidation state: in a salt it's usually smaller, and in an alloy it also counts how the atoms share the space.", "Our own script averages the atoms' charges, and gives any maximum of the density on a bond between two like atoms of a non-metal or metalloid to those atoms.", "Electrons between the atoms, as in an electride, count as an atom's unless the density has a maximum there."], "structure": {"cell": {"a": 4.318, "c": 10.66}, "sites": [["La", "2g", 0, 0.5, 0.2473], ["Pd", "1a", 0, 0, 0], ["Zn", "1b", 0.5, 0.5, 0], ["Zn", "2g", 0, 0.5, 0.6373], ["Al", "1c", 0.5, 0.5, 0.5], ["Al", "1d", 0, 0, 0.5], ["Al", "2g", 0, 0.5, 0.8767]], "relaxed_in": "r²SCAN", "starting_structure": "a calculated one from the Alexandria database"}, "values": {"mean_charges_e": {"La": 1.45, "Pd": -1.95, "Zn": -1.35, "Al": 0.77}, "charges_of_unlike_sites_e": {"Zn1": -0.95, "Zn2": -1.54, "Al1": 0.55, "Al2": 0.55, "Al3": 1.0}, "mean_basin_volumes_Å3": {"La": 22.9, "Pd": 26.9, "Zn": 23.2, "Al": 14.1}}, "ground_state": {"method": "r²SCAN", "program": "our DFT code", "energy_above_hull_meV_per_atom": 36, "magnetic_order": "none"}, "run_times": {"this_property": ["Our DFT code, r²SCAN single point with Bader charges (10 atoms, 432 k-points): 53 s on 4 vCPUs (AMD EPYC)."]}}